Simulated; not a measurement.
{"formula": "SrTiRh", "space_group": "P4/nmm", "property": "magnetic ground state among collinear orders", "method": {"name": "r²SCAN", "program": "dft", "known_error": "On metals with no moment on V to Ni or in an f shell in our tests, it told rightly whether a magnet has a net moment or is an antiferromagnet in 4 of 7, gave moments to 7 of 18 that have no magnetic order, and made weak magnets' moments several times too large. Its competing phases and elements may have used any of our builds. Put on one zero, their energies agreed within 0.13 meV per atom in nine of ten, but about one magnetic run in fifty ended in another state."}, "values": {"magnetic_order": "none", "kind_of_order_is_decided_in_this_method": true, "net_moment_μB_per_formula_unit": 0.0}, "structure": {"origin_choice": 2, "cell": {"a": 4.265, "c": 8.713}, "sites": [["Sr", "2c", 0.25, 0.25, 0.3236], ["Ti", "2a", 0.75, 0.25, 0], ["Rh", "2c", 0.25, 0.25, 0.8482]], "relaxed_in": "r²SCAN", "starting_structure": "a calculated one from the Alexandria database"}, "ground_state": {"method": "r²SCAN", "program": "dft", "energy_above_hull_meV_per_atom": 88}, "notes_on_the_results": {"notes": ["No lower state came from starting with parallel or opposed spins."]}}